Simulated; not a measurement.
{"series": "Capture at the levels of Ca_Al–F_O in α-Al₂O₃", "what_changes": "the charge", "about": "These values are gathered from the members' own records, and the series may have further members that aren't given here. A pair of members is compared in the methods that have both. The methods disagree on it if two put it in opposite orders, each by more than any stated margin, and it's otherwise too close to tell if one is within that margin. Signs are counted likewise. A percentage is null where the mean size is within the margin. Agreement between methods doesn't show that they're right.", "quantities": [{"quantity": "the level above the valence band, in eV", "methods_and_checks": ["DFT, in supercells of 120 to 224 sites, with the screened hybrid HSE06, r²SCAN with 1/ε∞ of exact exchange (DD-r²SCAN), the middle-range hybrid HISS and plain r²SCAN. Each has its own band edges and its own curves, along the line between the two charges' minima. A small v is a vacancy. HSE06's levels passed their lab check, missing 55 measured ones, mostly in Si, Ge and GaN, by 0.13 eV on average (10% of the gap), while HISS's and r²SCAN's failed it. HSE06's differences within a host missed by 0.14 eV, nearly their own mean size, its only three in oxides were about 0.4 eV too shallow, and no gate oxide or silicon nitride was checked."], "members": [{"member": "(+2/+1)", "note": "Its own record has further notes. It's outside the gap in r²SCAN.", "HSE06": 0.3, "DD-r²SCAN": 1.29, "HISS": 0.71, "r²SCAN": -0.26}, {"member": "(+1/0)", "HSE06": 0.69, "DD-r²SCAN": 1.62, "HISS": 1.1, "r²SCAN": 0.11}, {"member": "(-1/-2)", "note": "-1 is never the stable charge. Its own record has further notes. In Ca_Al–F_O(-2), F has left its site.", "HSE06": 7.15, "DD-r²SCAN": 8.45, "HISS": 7.97, "r²SCAN": 6.45}], "agreement": {"margin": 0.03, "all methods": {"on_each_pair's_order": {"agree": 3, "disagree": 0}}, "DD-r²SCAN against HSE06": {"on_each_member's_sign": {"agree": 3, "disagree": 0}, "on_each_pair's_order": {"agree": 3, "disagree": 0}, "mean_difference": 1.07, "mean_absolute_difference_as_percent_of_the_mean_size": 39.6, "mean_absolute_difference_in_changes_between_members_as_percent_of_their_mean_size": 5.4}, "HISS against HSE06": {"on_each_member's_sign": {"agree": 3, "disagree": 0}, "on_each_pair's_order": {"agree": 3, "disagree": 0}, "mean_difference": 0.547, "mean_absolute_difference_as_percent_of_the_mean_size": 20.1, "mean_absolute_difference_in_changes_between_members_as_percent_of_their_mean_size": 6.0}, "r²SCAN against HSE06": {"on_each_pair's_order": {"agree": 3, "disagree": 0}, "mean_difference": -0.613, "mean_absolute_difference_as_percent_of_the_mean_size": 22.6}}}, {"quantity": "the mean of the two charges' relaxation energies, in eV", "methods_and_checks": ["DFT, in supercells of 120 to 224 sites, with the screened hybrid HSE06, r²SCAN with 1/ε∞ of exact exchange (DD-r²SCAN), the middle-range hybrid HISS and plain r²SCAN. Each has its own band edges and its own curves, along the line between the two charges' minima. A small v is a vacancy. These missed their lab check: 20 in HSE06, mostly in GaN, were too large by 0.17 eV on average (53% of their mean), as an offset and not a factor, though changes within a host were good to 28%."], "members": [{"member": "(+2/+1)", "note": "Its own record has further notes. HSE06's, HISS's and r²SCAN's rest on an extended curve.", "HSE06": 1.35, "DD-r²SCAN": 1.68, "HISS": 1.72, "r²SCAN": 0.67}, {"member": "(+1/0)", "note": "HSE06's and r²SCAN's rest on an extended curve.", "HSE06": 1.43, "DD-r²SCAN": 1.68, "HISS": 1.67, "r²SCAN": 0.91}, {"member": "(-1/-2)", "note": "-1 is never the stable charge. Its own record has further notes. In Ca_Al–F_O(-2), F has left its site. r²SCAN's rests on an extended curve.", "HSE06": 2.04, "DD-r²SCAN": 2.2, "HISS": 2.24}]}, {"quantity": "the classical barrier to capturing a hole, in eV, where the level is in the gap and the curves give one under 2.5", "methods_and_checks": ["DFT, in supercells of 120 to 224 sites, with the screened hybrid HSE06, r²SCAN with 1/ε∞ of exact exchange (DD-r²SCAN), the middle-range hybrid HISS and plain r²SCAN. Each has its own band edges and its own curves, along the line between the two charges' minima. A small v is a vacancy. These missed their lab check: half of 16 in HSE06 were 0.12 to 2.3 eV where the measured activation energy is under 0.09, so a high one doesn't show that the real capture is slow."], "members": [{"member": "(+2/+1)", "note": "Its own record has further notes. DD-r²SCAN's rests on an extended curve.", "DD-r²SCAN": 0.02}, {"member": "(+1/0)", "note": "HSE06's, DD-r²SCAN's, HISS's and r²SCAN's rest on an extended curve.", "HSE06": 0.06, "DD-r²SCAN": 0.0, "HISS": 0.03}, {"member": "(-1/-2)", "note": "-1 is never the stable charge. Its own record has further notes. In Ca_Al–F_O(-2), F has left its site. HSE06's is over 2.5."}]}]}